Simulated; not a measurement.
{"formula": "VW2Mo", "space_group": "Immm", "property": "Bader charges", "method": {"name": "r²SCAN, with Bader's analysis of the density", "program": "our DFT code", "known_error": "In our tests on over 100 crystals, our DFT code's and VASP's mean charges of an element differed by 0.01 e in the median, and by about 0.3 e at most, in perchlorates, where our DFT code's match a calculation with all the electrons."}, "notes": ["A Bader charge is not an oxidation state: in a salt it's usually smaller, and in an alloy it also counts how the atoms share the space.", "Our own script averages the atoms' charges, and gives any maximum of the density on a bond between two like atoms of a non-metal or metalloid to those atoms.", "Electrons between the atoms, as in an electride, count as an atom's unless the density has a maximum there.", "The values leave out spin–orbit coupling."], "structure": {"cell": {"a": 3.119, "b": 4.413, "c": 8.812}, "sites": [["V", "2a", 0, 0, 0], ["W", "4j", 0.5, 0, 0.2499], ["Mo", "2c", 0.5, 0.5, 0]], "relaxed_in": "r²SCAN", "starting_structure": "a calculated one from the Alexandria database"}, "values": {"mean_charges_e": {"V": 0.81, "W": -0.33, "Mo": -0.15}, "mean_basin_volumes_Å3": {"V": 10.4, "W": 17.1, "Mo": 16.0}}, "ground_state": {"method": "r²SCAN", "program": "our DFT code", "energy_above_hull_meV_per_atom": 7, "magnetic_order": "none"}, "run_times": {"this_property": ["Our DFT code, r²SCAN single point with Bader charges (4 atoms, 3,645 k-points): 44 s on 4 vCPUs (AMD EPYC)."]}}